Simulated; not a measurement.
{"formula": "Sr6Ni2Ag", "space_group": "Immm", "property": "orbital make-up of the electronic states", "method": {"name": "r²SCAN, with Löwdin's projections of the states", "program": "our DFT code", "known_error": "In our tests on 61 crystals, our DFT code and VASP agreed within 0.05 eV on a centre and 1 point on a share nine times in ten, but another choice of orbitals often changes a share by 10 to 60% of itself, and typically moves a centre by 0.1 eV, or by 0.3 for an early metal's d and 0.7 for a metal's p."}, "notes": ["Our DFT code projects the states on free atoms' orbitals, made orthogonal by Löwdin's method, and our own script averages over energy, so counts and shares are approximate."], "caution": "Some of these results are doubtful; see the notes after them.", "structure": {"cell": {"a": 10.468, "b": 10.846, "c": 11.115}, "sites": [["Sr", "8l", 0, 0.3011, 0.2094], ["Sr", "8m", 0.1919, 0, 0.1764], ["Sr", "8n", 0.3028, 0.3196, 0], ["Ni", "4g", 0, 0.1057, 0], ["Ni", "4i", 0, 0, 0.3979], ["Ag", "2b", 0, 0.5, 0.5], ["Ag", "2d", 0.5, 0, 0.5]], "relaxed_in": "r²SCAN", "starting_structure": "a calculated one from the Alexandria database"}, "values": {"filled_shells": null, "shares_at_the_fermi_level_percent": null}, "ground_state": {"method": "r²SCAN", "program": "our DFT code", "energy_above_hull_meV_per_atom": 88, "magnetic_order": "ferromagnetic", "kind_of_order_is_decided_in_this_method": false}, "notes_on_the_results": {"notes": ["A run for this analysis departs from the ground state's: a moment differs by 0.62 μB. So one of the two isn't converged, or they are in different states. For that reason its figures, which follow, don't count as the crystal's values. Filled states per atom, of the shells that this analysis covers, with their centre, and in brackets their mean energies around the 10% and the 90% mark: Ni 3d, 9.2 electrons at −1.33 eV (−2.00 to −0.64); Ag 4d, 9.9 electrons at −4.65 eV (−5.03 to −4.39). Energies are from the Fermi level, and states are counted down to −12 eV. A shell may have gaps between its marks, and a little weight in a distant band can pull either one far out.", "A run for this analysis departs from the ground state's: a moment differs by 0.62 μB. So one of the two isn't converged, or they are in different states. For that reason its figures, which follow, don't count as the crystal's values. States at the Fermi level, per eV and per atom of each element: Sr 4d 0.489, Ni 3d 0.247 and Ag 4d 0.018. So the states there are 65% Sr 4d, 11% Ni 3d and 24% in other orbitals. The d shell of Sr is wide enough to take in part of its neighbours' states, so its share can be too high. All the states, of both spins, per eV and atom: 0.505 at the Fermi level. Below it they average 0.695 over 0.3 eV and 1.332 over 1.5 eV, and above it 0.675 and 0.885. Within 1.5 eV of the Fermi level, and averaged over about 0.1 eV, that density is highest (2.60) at −1.10 eV, and stays above half of that from −1.28 to −0.58 eV. It is lowest (0.50) at the Fermi level.", "The remaining notes are on the crystal's structure and ground state.", "The magnetic order is undecided, since the lowest states are too close to rank with confidence. DFT often gives a metal weak moments that the real one lacks, so this one's may not be real."]}, "run_times": {"this_property": ["Our DFT code, r²SCAN single point with density of states, 8 runs (18 atoms, 9×9×9 k-mesh for the density of states, spin-polarised): from 6.2 min (5×5×5 k-mesh) to 29 min (7×7×7 k-mesh) on 16 vCPUs, summing to 2.0 h.", "Of these, the runs added for the analysis of the shells (methods run: r²SCAN) used 17 vCPU-hours.", "Of these, the runs added for the analysis of the Fermi level (methods run: r²SCAN) used 14 vCPU-hours.", "A calculation may also rest on runs that weren't added for it."]}}